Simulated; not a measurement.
{"formula": "Cs2TlCu2Cl6", "space_group": "C2/m", "property": "relaxed structure and formation energy", "method": {"name": "r²SCAN+U+rVV10 (U = 3 eV on Cu)", "program": "our DFT code", "known_error": "On oxides, oxysalts and halides of mono- and divalent Cu in our tests, each left out of the fit of its elements' energies, it missed measured formation enthalpies by 0.02 eV per atom on average. Its competing phases and elements may have used any of our builds. Put on one zero, their energies agreed within 0.13 meV per atom in nine of ten, but about one magnetic run in fifty ended in another state."}, "notes": ["A learned potential took the relaxation's first steps, and DFT finished it. No distortion of lower symmetry was looked for, except any that an order of spins or orbitals brings, so the crystal may be unstable against one.", "The values with spin–orbit coupling rest on a further run, with no atom moved. All the others leave it out. In our tests on six compounds, our DFT code and VASP differed by 0.01 eV per atom on average in the coupling's effect on the formation energy.", "The hull is built from a list of measured and predicted phases of these elements, in the same method. Most of those were relaxed by a learned potential and then loosely by DFT, which in a few left the potential's cell as it was.", "The energies of the metals with a U, and of O₂, F₂ and Cl₂, each have a shift that is fitted to measured formation enthalpies.", "The states at the Fermi level are averaged over about 0.1 eV.", "A label such as Cl1 counts that element's sites, in the structure's order.", "The formation energy is relative to bcc Cs, hcp Tl, Cu's fitted energy and Cl₂'s fitted energy."], "caution": "Some of these results are doubtful; see the notes after them.", "structure": {"cell": {"a": 13.27, "b": 7.464, "c": 7.497, "beta": 119.18}, "sites": [["Cs", "4i", 0.2319, 0, 0.7116], ["Tl", "2a", 0, 0, 0], ["Cu", "4i", 0.4359, 0, 0.3066], ["Cl", "4i", 0.2496, 0, 0.2093], ["Cl", "8j", 0.0314, 0.2596, 0.2929]], "relaxed_in": "r²SCAN+U+rVV10 (U = 3 eV on Cu)", "before_relaxation": {"source": "a calculated one from the Alexandria database", "space_group": "C2/m", "cell": {"a": 13.371, "b": 7.39, "c": 8.867, "beta": 116.92}, "sites": [["Cs", "4i", 0.2068, 0, 0.6969], ["Tl", "2a", 0, 0, 0], ["Cu", "4i", 0.4501, 0, 0.2593], ["Cl", "4i", 0.2669, 0, 0.1376], ["Cl", "8j", 0.058, 0.2573, 0.317]]}}, "values": {"formation_energy_eV_per_atom": -1.357, "energy_above_hull_meV_per_atom": 57, "band_gap_eV": 0.0, "states_at_fermi_level_per_eV_per_atom": 0.26, "unenhanced_sommerfeld_coefficient_mJ_per_K2_per_mol_of_atoms": 0.61, "density_g_per_cm3": 4.15, "volume_Å3_per_atom": 29.47, "magnetic_order": "none", "formation_energy_with_spin_orbit_eV_per_atom": -1.344, "band_gap_with_spin_orbit_eV": 0.0, "states_at_fermi_level_with_spin_orbit_per_eV_per_atom": 0.26, "dimensions_of_bonding": 3, "is_polar": false, "nearest_neighbours_Å": {"Cu–Cl": 2.21, "Tl–Cl": 2.8, "Cs–Cl": 3.54}, "neighbours": {"Cs": "10 Cl at 3.54 to 3.98 Å and 1 Cu at 3.93 Å [2 more Cl at 4.60 Å]", "Tl": "6 Cl (4 at 2.80 and 2 at 2.89 Å) [TlCl₆ octahedron, angles 83 to 97°]", "Cu": "3 Cl (1 at 2.21 and 2 at 2.23 Å) and 1 Cu at 2.55 Å [CuCl₃, with angles of 107 and 124°]", "Cl1": "1 Cu at 2.21 Å, 1 Tl at 2.89 Å (Cu–Cl–Tl 168°) and 4 Cs (1 at 3.62, 2 at 3.77 and 1 at 3.89 Å)", "Cl2": "1 Cu at 2.23 Å, 1 Tl at 2.80 Å (Cu–Cl–Tl 136°) and 3 Cs (1 at 3.54, 1 at 3.63 and 1 at 3.98 Å)"}, "lowest_mixture_of_other_formulas": [{"formula": "Cs3Cu2Cl7", "space_group": "Ccce", "share_of_atoms": 0.545, "formation_energy_eV_per_atom": -1.569, "structure_is_by_analogy": true}, {"formula": "CsCu2Cl3", "space_group": "Cmcm", "share_of_atoms": 0.273, "formation_energy_eV_per_atom": -1.278, "structure_is_from": "the Materials Project"}, {"formula": "TlCl", "space_group": "Pm-3m", "share_of_atoms": 0.182, "formation_energy_eV_per_atom": -1.158, "structure_is_from": "the Materials Project"}], "energy_above_that_mixture_meV_per_atom": 57}, "notes_on_the_results": {"notes": ["The crystal's relaxation moved far from the starting structure.", "Through its 6 Cl, Tl shares corners with 6 Cu. Through its 3 Cl, Cu shares corners with 3 Tl. That count leaves out Cs.", "No lower state came from starting with parallel or opposed spins.", "Occupations of the d shells' natural orbitals, out of 1 for each spin, with U = 3 eV on Cu: Cu, 1.00 × 2, 0.99, 0.97, 0.96 in both spins.", "Its Fermi level lies about 0.4 eV below a gap of about 2.6 eV, with 1 hole between them for every 11 atoms.", "The crystal comes out as a metal with its U, which suits insulators: a U favours moments, and an order of charges or orbitals that would open a gap can be missed."]}, "run_times": {"relaxation_and_ground_state": ["The learned potential PET-MAD, first guess at the structure, which DFT may not use (11 atoms): 10 s on 4 vCPUs (AMD EPYC).", "Our DFT code, r²SCAN+U+rVV10 single point, 4 runs (11 atoms): from 17 s (96 k-points, light settings) to 21 s (30 k-points, spin-polarised) on 4 vCPUs (Intel Xeon), summing to 77 s.", "Our DFT code, r²SCAN+U+rVV10 single point, 14 runs: from 9 s (11 atoms, 96 k-points, spin-polarised, light settings) to 48 s (22 atoms, 64 k-points, spin-polarised, light settings) on 16 vCPUs, summing to 5.0 min.", "Our DFT code, r²SCAN+U+rVV10 search for the lowest filling of the orbitals (11 atoms, 8 k-points, spin-polarised, light settings): 2.2 min on 4 vCPUs (Intel Xeon).", "Our DFT code, r²SCAN+U+rVV10 relaxation, 3 runs (11 atoms, 120 k-points): from 6 s (2 steps) to 43 s (spin-polarised, 12 steps) on 16 vCPUs (AMD EPYC), summing to 81 s.", "Our DFT code, r²SCAN+U+rVV10 single point with band energies (11 atoms, 294 k-points, bands at 220 k-points): 29 s on 16 vCPUs (Intel Xeon).", "Our DFT code, r²SCAN+U+rVV10 single point with density of states (11 atoms, 60 k-points, 480-point k-mesh for the density of states): 10 s on 16 vCPUs (AMD EPYC).", "Our DFT code, r²SCAN+U+rVV10+SOC single point with density of states (11 atoms, 60 k-points, 480-point k-mesh for the density of states): 57 s on 16 vCPUs (Intel Xeon).", "Together these used 2.4 vCPU-hours."]}}